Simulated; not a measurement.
{"formula": "Rb3ZnB5O10", "space_group": "P2_1/c", "property": "relaxed structure and formation energy", "method": {"name": "r²SCAN", "program": "dft", "known_error": "On oxides and halides in our tests, it missed measured formation enthalpies by 0.07 eV per atom and volumes by 1% on average. Its competing phases and elements may have used any of our builds. Put on one zero, their energies agreed within 0.13 meV per atom in nine of ten, but about one magnetic run in fifty ended in another state."}, "notes": ["The hull is built from a list of measured and predicted phases of these elements, in the same method. Most of those were relaxed by a learned potential and then loosely by DFT, which in a few left the potential's cell as it was.", "A label such as Rb1 counts that element's sites, in the structure's order.", "The formation energy is relative to bcc Rb, hcp Zn, α-rhombohedral B and O₂ molecules.", "Our list of phases has no other structure of this formula, so none was compared.", "The gap in r²SCAN is typically 20 to 30% too narrow, by our tests."], "values": {"formation_energy_eV_per_atom": -2.436, "energy_above_hull_meV_per_atom": 0, "cohesive_energy_eV_per_atom": 5.76, "band_gap_eV": 4.85, "gap_is_direct": false, "least_direct_gap_eV": 4.89, "density_g_per_cm3": 3.21, "volume_Å3_per_atom": 14.59, "magnetic_order": "none", "dimensions_of_bonding": 3, "is_polar": false, "nearest_neighbours_Å": {"B–O": 1.34, "Zn–O": 1.94, "Rb–O": 2.78}, "neighbours": {"Rb1": "8 O (6 at 2.80 to 3.08 and 2 at 3.57 to 3.65 Å) and 1 Zn at 3.51 Å [3 more O at 4.04 to 4.13 Å]", "Rb2": "8 O at 2.78 to 3.17 Å [1 more O at 3.60 Å]", "Rb3": "9 O at 2.90 to 3.65 Å [1 more O at 3.82 Å]", "Zn": "4 O at 1.94 to 1.99 Å [ZnO₄ tetrahedron, angles 99 to 118°]", "B1, B2, B4 and B5": "3 O at 1.34 to 1.42 Å", "B3": "4 O (1 at 1.46, 1 at 1.47 and 2 at 1.48 Å)", "O1, O6 and O7": "2 B at 1.37 to 1.48 Å (122 to 124° apart) and 2 Rb at 2.78 to 2.97 Å", "O2": "2 B at 1.37 and 1.47 Å (124° apart) and 2 Rb at 2.85 and 3.57 Å", "O3": "1 B at 1.34 Å, 1 Zn at 1.96 Å (B–O–Zn 117°) and 3 Rb (2 at 3.08 and 1 at 3.65 Å)", "O4": "1 B at 1.35 Å, 1 Zn at 1.94 Å (B–O–Zn 119°) and 2 Rb at 2.91 and 2.94 Å", "O5": "2 B at 1.37 and 1.46 Å (125° apart) and 1 Rb at 2.90 Å", "O8": "1 B at 1.34 Å, 1 Zn at 1.99 Å (B–O–Zn 116°) and 4 Rb at 2.89 to 3.17 Å", "O9": "2 B at 1.40 and 1.41 Å (121° apart) and 3 Rb (1 at 2.85, 1 at 3.23 and 1 at 3.65 Å)", "O10": "1 B at 1.34 Å, 1 Zn at 1.95 Å (B–O–Zn 121°) and 3 Rb (1 at 2.92, 1 at 3.07 and 1 at 3.15 Å)"}, "shortest_distances_of_other_pairs_Å": {"Rb–B": 3.15, "Rb–Zn": 3.28, "Rb–Rb": 3.86}, "lowest_mixture_of_other_formulas": [{"formula": "Rb2B4O7", "space_group": "P-1", "share_of_atoms": 0.684, "formation_energy_eV_per_atom": -2.558, "structure_is_from": "the Materials Project"}, {"formula": "RbBO2", "space_group": "R-3c", "share_of_atoms": 0.21, "formation_energy_eV_per_atom": -2.44, "structure_is_from": "the Materials Project"}, {"formula": "ZnO", "space_group": "P6_3mc", "share_of_atoms": 0.105, "formation_energy_eV_per_atom": -1.636, "structure_is_from": "the Materials Project"}], "energy_above_that_mixture_meV_per_atom": 0}, "structure": {"cell": {"a": 10.431, "b": 9.367, "c": 13.506, "beta": 122.85}, "sites": [["Rb", "4e", 0.0135, 0.1246, 0.3422], ["Rb", "4e", 0.3091, 0.5697, 0.8025], ["Rb", "4e", 0.4455, 0.1679, 0.8908], ["Zn", "4e", 0.3297, 0.1928, 0.0725], ["B", "4e", 0.0855, 0.1867, 0.1095], ["B", "4e", 0.1364, 0.5373, 0.4383], ["B", "4e", 0.1788, 0.7187, 0.0281], ["B", "4e", 0.3264, 0.0047, 0.5515], ["B", "4e", 0.3743, 0.6178, 0.2281], ["O", "4e", 0.0216, 0.0679, 0.1323], ["O", "4e", 0.0123, 0.7108, 0.9667], ["O", "4e", 0.1871, 0.0894, 0.9269], ["O", "4e", 0.2383, 0.1945, 0.1649], ["O", "4e", 0.2309, 0.6426, 0.5132], ["O", "4e", 0.2313, 0.6042, 0.9827], ["O", "4e", 0.2456, 0.6973, 0.1556], ["O", "4e", 0.3414, 0.1234, 0.5032], ["O", "4e", 0.4132, 0.5126, 0.1747], ["O", "4e", 0.4572, 0.6349, 0.3453]], "relaxed_in": "r²SCAN", "before_relaxation": {"source": "a calculated one from the Materials Project", "space_group": "P2_1/c", "cell": {"a": 10.656, "b": 9.543, "c": 13.657, "beta": 123.27}, "sites": [["Rb", "4e", 0.0017, 0.0923, 0.3423], ["Rb", "4e", 0.3029, 0.5676, 0.7948], ["Rb", "4e", 0.4468, 0.1679, 0.8916], ["Zn", "4e", 0.3214, 0.195, 0.0678], ["B", "4e", 0.0799, 0.1929, 0.1073], ["B", "4e", 0.1369, 0.5414, 0.4394], ["B", "4e", 0.1843, 0.7185, 0.0313], ["B", "4e", 0.3278, 0.0025, 0.5511], ["B", "4e", 0.381, 0.6168, 0.2301], ["O", "4e", 0.0189, 0.0762, 0.1328], ["O", "4e", 0.0194, 0.7065, 0.9695], ["O", "4e", 0.1838, 0.0837, 0.9249], ["O", "4e", 0.2306, 0.2014, 0.1605], ["O", "4e", 0.2325, 0.642, 0.5184], ["O", "4e", 0.2382, 0.6093, 0.9843], ["O", "4e", 0.2511, 0.6939, 0.1587], ["O", "4e", 0.3342, 0.1212, 0.5003], ["O", "4e", 0.4168, 0.5133, 0.1747], ["O", "4e", 0.4661, 0.6334, 0.3471]]}}, "notes_on_the_results": {"notes": ["DFT reaches this structure both by itself and after a learned potential has taken the relaxation's first steps. No distortion of lower symmetry was looked for, except any that an order of spins or orbitals brings, so the crystal may be unstable against one.", "Through its 4 O, Zn shares corners with 4 B. Through their 3 O, B1, B2, B4 and B5 each share corners with 1 Zn and 2 B (B–O–B 121 to 125°). Through its 4 O, B3 shares corners with 4 B (B–O–B 123 to 125°). That count leaves out Rb.", "The relaxed crystal is itself among the listed phases, one from the Materials Project, and the Materials Project or the COD lists a sample in its space group.", "No moments survive from a start with parallel spins.", "The band gap is indirect, from a point near k = (0.5, 0.39, 0) to Γ. The least direct gap lies at Γ. Here k is in the reciprocal axes of the conventional cell."]}, "run_times": {"relaxation_and_ground_state": ["The learned potential PET-MAD, first guess at the structure, which DFT may not use (76 atoms): 36 s on 4 vCPUs (AMD EPYC).", "r²SCAN single point, 3 runs (76 atoms): from 25 s (36 k-points) to 28 s (12 k-points, spin-polarised) on 16 vCPUs (AMD EPYC), summing to 79 s.", "r²SCAN relaxation, 3 runs (76 atoms): from 22 s (6 k-points, 6 steps) to 36 s (12 k-points, 9 steps) on 16 vCPUs (AMD EPYC), summing to 92 s.", "r²SCAN single point with band energies, 2 runs (76 atoms, 12 k-points): 28 s (bands at 11 k-points) and 68 s (bands at 57 k-points) on 16 vCPUs (AMD EPYC).", "Together these used 74 vCPU-minutes."]}}